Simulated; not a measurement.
{"formula": "Sc5TiAl6", "space_group": "Immm", "property": "relaxed structure and formation energy", "method": {"name": "r²SCAN", "program": "dft", "known_error": "On alloys and other crystals with few anions or none in our tests, it missed measured formation enthalpies by 0.05 eV per atom and volumes by 1.5% on average. Its competing phases and elements may have used any of our builds. Put on one zero, their energies agreed within 0.13 meV per atom in nine of ten, but about one magnetic run in fifty ended in another state."}, "notes": ["A learned potential took the relaxation's first steps, and DFT finished it. No distortion of lower symmetry was looked for, except any that an order of spins or orbitals brings, so the crystal may be unstable against one.", "The hull is built from a list of measured and predicted phases of these elements, in the same method. Most of those were relaxed by a learned potential and then loosely by DFT, which in a few left the potential's cell as it was.", "In our tests the cohesive energies of 22 transition metals missed by 0.4 eV per atom on average, and a compound carries its elements' errors in proportion.", "The states at the Fermi level are averaged over about 0.1 eV.", "A label such as Sc1 counts that element's sites, in the structure's order.", "The formation energy is relative to hcp Sc (ferromagnetic in r²SCAN, unlike the real metal; the moments lower that metal by about 40 meV per Sc atom), ω-Ti (lower in r²SCAN than its usual form) and fcc Al.", "Our list of phases has no other structure of this formula, so none was compared.", "r²SCAN can give a metal moments that are too large, or that the real one lacks, and can choose the wrong order."], "values": {"formation_energy_eV_per_atom": -0.43, "energy_above_hull_meV_per_atom": 43, "cohesive_energy_eV_per_atom": 4.29, "band_gap_eV": 0.0, "states_at_fermi_level_per_eV_per_atom": 0.44, "unenhanced_sommerfeld_coefficient_mJ_per_K2_per_mol_of_atoms": 1.03, "density_g_per_cm3": 3.23, "volume_Å3_per_atom": 18.61, "magnetic_order": "antiferromagnetic", "kind_of_order_is_decided_in_this_method": true, "net_moment_μB_per_formula_unit": 0.0, "dimensions_of_bonding": 3, "is_polar": false, "nearest_neighbours_Å": {"Ti–Al": 2.81, "Sc–Al": 2.86}, "neighbours": {"Sc1": "8 Al (4 at 2.88 and 4 at 2.97 Å), 2 Ti at 3.29 Å and 4 Sc at 3.34 Å", "Sc2": "8 Al (4 at 2.86, 2 at 2.87 and 2 at 2.92 Å), 4 Sc (2 at 3.29 and 2 at 3.35 Å) and 2 Ti at 3.41 Å", "Sc3": "8 Al (6 at 2.93 and 2 at 2.94 Å) and 6 Sc (2 at 3.29, 2 at 3.34 and 2 at 3.35 Å)", "Ti": "8 Al (4 at 2.81 and 4 at 2.82 Å) and 6 Sc (2 at 3.29 and 4 at 3.41 Å)", "Al1": "2 Ti at 2.82 Å, 6 Sc (2 at 2.87, 2 at 2.94 and 2 at 2.97 Å) and 1 Al at 3.01 Å", "Al2": "1 Ti at 2.81 Å, 7 Sc at 2.86 to 2.93 Å and 1 Al at 3.16 Å"}, "lowest_mixture_of_other_formulas": [{"formula": "ScAl", "space_group": "Pbam", "share_of_atoms": 0.833, "formation_energy_eV_per_atom": -0.479, "structure_is_from": "OQMD"}, {"formula": "TiAl", "space_group": "P4/mmm", "share_of_atoms": 0.167, "formation_energy_eV_per_atom": -0.444, "structure_is_from": "the Materials Project"}], "energy_above_that_mixture_meV_per_atom": 43}, "structure": {"cell": {"a": 4.766, "b": 6.572, "c": 14.259}, "sites": [["Sc", "2a", 0, 0, 0], ["Sc", "4i", 0, 0, 0.3291], ["Sc", "4j", 0.5, 0, 0.1642], ["Ti", "2d", 0.5, 0, 0.5], ["Al", "4h", 0, 0.2292, 0.5], ["Al", "8l", 0, 0.2596, 0.1627]], "relaxed_in": "r²SCAN", "before_relaxation": {"source": "a calculated one from the Alexandria database", "space_group": "Immm", "cell": {"a": 4.773, "b": 6.595, "c": 14.243}, "sites": [["Sc", "2a", 0, 0, 0], ["Sc", "4i", 0, 0, 0.3284], ["Sc", "4j", 0.5, 0, 0.1644], ["Ti", "2d", 0.5, 0, 0.5], ["Al", "4h", 0, 0.2283, 0.5], ["Al", "8l", 0, 0.2594, 0.1622]]}}, "run_times": {"relaxation_and_ground_state": ["The learned potential PET-MAD, first guess at the structure, which DFT may not use (12 atoms): 13 s on 4 vCPUs (AMD EPYC).", "r²SCAN single point, 2 runs (12 atoms): 11 s (192 k-points, light settings) and 16 s (48 k-points, spin-polarised) on 4 vCPUs (AMD EPYC).", "r²SCAN single point, 9 runs (spin-polarised): from 7 s (12 atoms, 192 k-points, light settings) to 57 s (24 atoms, 240 k-points) on 16 vCPUs (AMD EPYC), summing to 2.7 min.", "r²SCAN relaxation, 2 runs (spin-polarised): 14 s (12 atoms, 200 k-points, 5 steps) and 99 s (24 atoms, 240 k-points, 4 steps) on 16 vCPUs (AMD EPYC).", "r²SCAN single point, 2 runs (24 atoms, 120 k-points, spin-polarised, light settings): 47 to 56 s each on 16 vCPUs (AMD EPYC).", "r²SCAN single point with band energies (24 atoms, 240 k-points, bands at 168 k-points, spin-polarised): 82 s on 16 vCPUs (AMD EPYC).", "Together these used 2.1 vCPU-hours."]}}